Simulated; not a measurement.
{"case": "In in place of Ge or Si at the interface of NiSi₀.₅Ge₀.₅(10-1) on Si₀.₅Ge₀.₅(111)", "method": "The results below are calculated by density functional theory, and not measured. Each follows the name of its functional. The learned potential PET-MAD relaxed 341 starting structures. From its lowest, undistorted sites and displacements of the best, r²SCAN in our DFT code (PAW, 500 eV, Gaussian smearing of 0.1 eV) relaxed 32 to 0.02 eV/Å on a shifted 3×3 k-mesh, and gave the listed sites' values on 6×5. The slab has a dipole correction. Its two ends are held, at the distance that PET-MAD's relaxation or else the clean cell gave, unless r²SCAN's stress across it was over 0.3 GPa and so reset that. HSE06, also in our DFT code, ran on the whole cell at r²SCAN's structures. Its value is its difference from r²SCAN on 3×3, added to r²SCAN's. Taking that on 2×2 instead moves the energies and shifts that are given by up to 0.05 eV. For 5 of HSE06's sites our DFT code warned that a state with a gap or unpaired electrons might lie lower, which wasn't pursued. Band edges are the bulk crystal's in the same functional, placed in the cell by the potential at its atoms. For the lower density, only each region's lowest site, and any undistorted rival of a distorted one, were relaxed again by r²SCAN in a wider cell, with spin where they had it and values on 3×3. The meshes leave a change of under about 0.03 eV between the densities unresolved. A site has spin only where a moment is given. Nothing has spin–orbit coupling.", "check_against_measurements": "This method failed its check against measurements: r²SCAN missed 14 segregation and partition energies at silicides and germanides by 0.46 eV (root mean square), against 0.28 eV for guessing zero, though nearly all of those rest on one study each and about half weren't at equilibrium. Its shifts at the lowest site missed 22 measured changes in the effective barrier, mostly at unknown densities of dopant, by 0.26 eV, against 0.29 eV for guessing no change, and had the right sign for only 11 of the 15 that were 0.1 eV or more. No measurement tested the segregation energy from the semiconductor's interior, which site is lowest, the barriers themselves, or any value in HSE06 or at the lower density.", "numerical_checks": "In 24 cases at contacts, r²SCAN single points in VASP came within 0.08 eV of our DFT code's for one segregation energy each and any shift, and a finer k-mesh moved those by up to 0.04 eV. A longer search found no lower site for that energy but for a form of Se in Si that only a dense sheet can take. A slab thinner by a fifth moved four dopants' energies at one contact by up to 0.07 eV from the semiconductor's interior and 0.13 eV from the metal's.", "limits": "This is one ordered interface at 0 K, with one dopant atom in each cell. It has no steps, dislocations, vacancies, clusters or second phases, which can dominate a real sample, and nothing tests whether so much of the dopant would dissolve.", "interface": "Calculated figures here are r²SCAN's, unless another method is named. NiSi₀.₅Ge₀.₅ (MnP type, with a = 5.21, b = 3.38 and c = 5.72 Å before straining) is laid with its (10-1) face on Si₀.₅Ge₀.₅(111), and its [1 0 1] direction along the semiconductor's [0 −1 1]. The semiconductor has r²SCAN's own lattice, and the contact is strained to fit it, by +1.4% along that direction and +0.5% across it. That leaves it under a mean tension of 2.2 GPa, which a relaxed film lacks. That stress lowers a dopant's energy inside the contact by about 0.07 eV for each 5 Å³ that it adds, and does the opposite for one that shrinks the crystal. This orientation was picked because it fits a small cell, and needn't be the one in which a real film grows. The SiGe is an ordered stand-in for the random alloy, in which every atom has two Si and two Ge neighbours. The contact's Si and Ge are ordered too. The Si₀.₅Ge₀.₅ ends in a plane of 2 Ge and 2 Si. The next plane has 2 Si and 2 Ge, and the one over it 4 Ni and 2 Ge. At the interface, 2 Si and 1 Ge lie off the contact's own sites, and are counted with it. The bonds from the semiconductor to the contact, up to 1.2 times the sum of the covalent radii, are 2 Ge–Ge of 2.40 to 2.42 Å and 2 Si–Si of 2.38 to 2.44 Å. The slab has 30 Å of the semiconductor under 16 Å of the contact. The contact's far face is held on the strained crystal's sites, and is bare. Hydrogen closes every bond of the semiconductor's far face. The learned potential PET-MAD searched over where each crystal ends and how the two lie, with single atoms of Ni and Si added or removed, and r²SCAN relaxed 10 of its lowest structures. The lowest of those was taken. Short anneals with that potential then found no lower arrangement of the same atoms. The search may have missed a lower structure, and kept only abrupt ones, so any mixing or further reaction of the two crystals is left out. The structure wasn't compared with a measured one.", "definitions": "The segregation energy is that of the cell with In on the lowest site found at the interface, less that with it on the lowest found in one side's interior, both in place of Ge or Si. It is negative where the dopant prefers the interface, which reaches from about 4.6 Å under the boundary to 3.6 Å over it. The boundary is the height at which Si₀.₅Ge₀.₅, below, meets NiSi₀.₅Ge₀.₅. The energies in sites count from that lowest site at the interface. Every cell is neutral and has one dopant, so in an interior too the dopants form a sheet. Its carriers can pass to the other side, 1 to 2 nm away, so that reference isn't a bulk crystal's at a set Fermi level. The shift is the doped cell's barrier for electrons less the clean cell's, from the electrostatic potential at the deep atoms of each side, so that it includes any band bending in the first 1 to 2 nm. The barrier for holes changes by as much the other way. A barrier lies between the Fermi level and a band edge of bulk Si₀.₅Ge₀.₅, and is negative where the Fermi level is in that band. In was also tried in place of Ni or as an interstitial, with DFT only where the potential put that near the lowest. Sites that replace different atoms are compared at the chemical potentials that the crystals Si, Ge and Ni₂SiGe set.", "warnings": ["Some of these results are doubtful; see the notes after them."], "dopant_density_in_1e14_per_cm2": 1.88, "segregation_energy_eV": {"from the interior of Si₀.₅Ge₀.₅": {"r2SCAN": -1.3, "HSE06": -1.48}, "from the interior of NiSi₀.₅Ge₀.₅": {"r2SCAN": -0.65, "HSE06": -0.7}}, "electron_barrier_shift_eV": {"r2SCAN": 0.1, "HSE06": 0.11}, "lowest_site_at_the_interface": {"relaxed_in": "r2SCAN", "place": "the first atomic layer of NiSi₀.₅Ge₀.₅", "sort": "in place of Si", "height_over_the_boundary_A": 0.9, "neighbours": "2 Si at 2.53 to 3.07 Å, 2 Ge at 2.67 to 2.69 Å and 3 Ni at 2.69 to 3.15 Å", "replaces_atom": 81}, "partition_energy_eV": {"inside NiSi₀.₅Ge₀.₅ less inside Si₀.₅Ge₀.₅": {"r2SCAN": -0.65, "HSE06": -0.78}}, "barriers_eV": {"r2SCAN": {"clean": {"for electrons": 0.35, "for holes": 0.25}, "doped": {"for electrons": 0.45, "for holes": 0.15}}, "HSE06": {"clean": {"for electrons": 0.48, "for holes": 0.44}, "doped": {"for electrons": 0.59, "for holes": 0.33}}}, "at_a_lower_density_in_r2SCAN": {"dopant_density_in_1e14_per_cm2": 0.94, "segregation_energy_eV": {"from the interior of Si₀.₅Ge₀.₅": -1.25, "from the interior of NiSi₀.₅Ge₀.₅": -0.64}, "electron_barrier_shift_eV": 0.05, "neighbours_at_the_interface": "2 Si at 2.51 to 3.03 Å, 2 Ge at 2.66 to 2.68 Å and 3 Ni at 2.69 to 3.15 Å"}, "sites": [{"relaxed_in": "r2SCAN", "place": "the interior of Si₀.₅Ge₀.₅", "sort": "in place of Ge", "height_over_the_boundary_A": -14.8, "neighbours": "2 Si at 2.54 Å and 2 Ge at 2.55 to 2.56 Å", "replaces_atom": 39, "counts_as_the_interface": false, "energy_eV": {"r2SCAN": 1.39}, "raises_the_upper_ends_levels_against_the_lowers_by_eV": {"r2SCAN": -0.39}}, {"relaxed_in": "r2SCAN", "place": "the interior of Si₀.₅Ge₀.₅", "sort": "in place of Si", "height_over_the_boundary_A": -13.9, "neighbours": "2 Si at 2.53 to 2.54 Å and 2 Ge at 2.58 Å", "replaces_atom": 40, "counts_as_the_interface": false, "energy_eV": {"r2SCAN": 1.3, "HSE06": 1.48}, "raises_the_upper_ends_levels_against_the_lowers_by_eV": {"r2SCAN": -0.31}}, {"relaxed_in": "r2SCAN", "place": "the sixth atomic layer of Si₀.₅Ge₀.₅", "sort": "in place of Si", "height_over_the_boundary_A": -8.5, "neighbours": "2 Si at 2.53 Å and 2 Ge at 2.58 Å", "replaces_atom": 69, "counts_as_the_interface": false, "energy_eV": {"r2SCAN": 1.31}, "raises_the_upper_ends_levels_against_the_lowers_by_eV": {"r2SCAN": -0.33}}, {"relaxed_in": "r2SCAN", "place": "the third atomic layer of Si₀.₅Ge₀.₅", "sort": "in place of Ge", "height_over_the_boundary_A": -4.2, "neighbours": "2 Si at 2.55 Å and 2 Ge at 2.57 to 2.63 Å", "replaces_atom": 74, "counts_as_the_interface": true, "energy_eV": {"r2SCAN": 1.03, "HSE06": 1.18}, "electron_barrier_shift_eV": {"r2SCAN": 0.3, "HSE06": 0.45}}, {"relaxed_in": "r2SCAN", "place": "the first atomic layer of Si₀.₅Ge₀.₅", "sort": "in place of Si", "height_over_the_boundary_A": -1.0, "neighbours": "2 Si at 2.56 to 2.58 Å and 2 Ge at 2.57 to 2.59 Å", "replaces_atom": 86, "counts_as_the_interface": true, "energy_eV": {"r2SCAN": 0.85}, "electron_barrier_shift_eV": {"r2SCAN": 0.26}}, {"relaxed_in": "r2SCAN", "place": "the first atomic layer of NiSi₀.₅Ge₀.₅", "sort": "in place of Si", "height_over_the_boundary_A": 0.9, "neighbours": "2 Si at 2.53 to 3.07 Å, 2 Ge at 2.67 to 2.69 Å and 3 Ni at 2.69 to 3.15 Å", "replaces_atom": 81, "counts_as_the_interface": true, "energy_eV": {"r2SCAN": 0.0, "HSE06": 0.0}, "electron_barrier_shift_eV": {"r2SCAN": 0.1, "HSE06": 0.11}}, {"relaxed_in": "r2SCAN", "place": "the first atomic layer of NiSi₀.₅Ge₀.₅", "sort": "in place of Si", "height_over_the_boundary_A": 1.1, "neighbours": "3 Si at 2.55 to 2.82 Å and 3 Ni at 2.69 to 2.71 Å", "replaces_atom": 87, "counts_as_the_interface": true, "energy_eV": {"r2SCAN": 0.1, "HSE06": 0.11}, "electron_barrier_shift_eV": {"r2SCAN": 0.09, "HSE06": 0.1}}, {"relaxed_in": "r2SCAN", "place": "the second atomic layer of NiSi₀.₅Ge₀.₅", "sort": "in place of Ge", "height_over_the_boundary_A": 2.3, "neighbours": "4 Ni at 2.46 to 2.86 Å and 1 Si at 2.60 Å", "replaces_atom": 107, "largest_move_of_another_atom_A": 0.7, "counts_as_the_interface": true, "energy_eV": {"r2SCAN": 0.18}, "electron_barrier_shift_eV": {"r2SCAN": 0.08}}, {"relaxed_in": "r2SCAN", "place": "the second atomic layer of NiSi₀.₅Ge₀.₅", "sort": "in place of Ge", "height_over_the_boundary_A": 2.4, "neighbours": "4 Ni at 2.47 to 2.80 Å, 1 Si at 2.60 Å and 1 Ge at 2.98 Å", "replaces_atom": 94, "counts_as_the_interface": true, "energy_eV": {"r2SCAN": 0.21}, "electron_barrier_shift_eV": {"r2SCAN": -0.02}}, {"relaxed_in": "r2SCAN", "place": "the interior of NiSi₀.₅Ge₀.₅", "sort": "in place of Ge", "height_over_the_boundary_A": 8.7, "neighbours": "6 Ni at 2.51 to 2.69 Å and 2 Ge at 2.84 to 2.85 Å", "replaces_atom": 117, "counts_as_the_interface": false, "energy_eV": {"r2SCAN": 0.68}}, {"relaxed_in": "r2SCAN", "place": "the interior of NiSi₀.₅Ge₀.₅", "sort": "in place of Ge", "height_over_the_boundary_A": 10.3, "neighbours": "6 Ni at 2.52 to 2.64 Å and 2 Ge at 2.86 to 2.88 Å", "replaces_atom": 123, "counts_as_the_interface": false, "energy_eV": {"r2SCAN": 0.65, "HSE06": 0.7}}], "change_in_an_electrons_potential_energy": {"about": "In r²SCAN, with the dopant on that lowest site: the median over the other atoms in slices of 4 Å, against the deep atoms of Si₀.₅Ge₀.₅.", "height_over_the_boundary_A": [-30, -26, -22, -18, -14, -10, -6, -2, 2, 6, 10, 14, 16], "eV": [0.0, 0.0, 0.0, 0.0, 0.0, 0.0, 0.01, -0.01, -0.01, -0.08, -0.1, -0.1, -0.1]}, "structures": {"about": "Cartesian positions in Å, both relaxed in r²SCAN. The doped one has the lowest site at the interface, and began from PET-MAD's relaxed structure. Atoms count from 1.", "cell": [[0.0, 6.7959, 0.0], [-7.8472, 0.0, 0.0], [0.0, 0.0, 61.7188]], "boundary_z": 38.8, "held_atoms": [1, 2, 3, 4, 13, 14, 15, 16, 25, 26, 27, 28, 126, 127, 128, 129, 130, 131, 132, 133, 145, 146, 147, 148, 149, 150, 151, 152], "clean": ["Si -3.906 2.321 8.062", "Ge -1.944 1.154 8.769", "Ge -1.944 5.625 8.037", "Si -3.906 4.532 8.863", "Si -3.904 4.570 11.219", "Ge -1.942 3.422 11.992", "Ge -1.942 1.106 11.210", "Si -3.903 6.789 12.037", "Si -3.902 0.033 14.403", "Ge -1.940 5.692 15.195", "Ge -1.940 3.374 14.430", "Si -3.901 2.250 15.237", "Si -7.829 2.321 8.062", "Ge -5.868 1.154 8.769", "Ge -5.868 5.625 8.037", "Si -7.829 4.532 8.863", "Si -7.827 4.570 11.219", "Ge -5.865 3.422 11.992", "Ge -5.865 1.106 11.210", "Si -7.827 6.789 12.037", "Si -7.825 0.033 14.403", "Ge -5.863 5.692 15.195", "Ge -5.864 3.374 14.430", "Si -7.825 2.250 15.237", "H -3.906 2.386 6.569", "H -1.944 5.560 6.500", "H -7.829 2.386 6.569", "H -5.867 5.560 6.500", "Si -3.900 2.293 17.605", "Ge -1.938 1.160 18.400", "Ge -1.938 5.640 17.634", "Si -3.900 4.512 18.438", "Si -3.898 4.554 20.808", "Ge -1.935 3.423 21.605", "Ge -1.936 1.108 20.837", "Si -3.897 6.775 21.639", "Si -3.896 0.022 24.008", "Ge -1.933 5.687 24.804", "Ge -1.933 3.370 24.044", "Si -3.894 2.240 24.847", "Si -3.891 2.283 27.218", "Ge -1.930 1.147 28.023", "Ge -1.931 5.635 27.240", "Si -3.897 4.510 28.033", "Si -3.898 4.558 30.398", "Ge -1.944 3.420 31.182", "Ge -1.926 1.091 30.467", "Si -3.894 6.763 31.275", "Si -3.888 0.005 33.658", "Ge -1.907 5.667 34.411", "Ge -1.955 3.369 33.606", "Si -3.898 2.238 34.457", "Si -7.823 2.293 17.605", "Ge -5.861 1.160 18.401", "Ge -5.861 5.640 17.634", "Si -7.823 4.512 18.437", "Si -7.821 4.554 20.807", "Ge -5.859 3.422 21.607", "Ge -5.859 1.108 20.838", "Si -7.821 6.775 21.637", "Si -7.820 0.023 24.006", "Ge -5.859 5.688 24.803", "Ge -5.857 3.370 24.046", "Si -7.819 2.240 24.847", "Si -7.817 2.281 27.219", "Ge -5.852 1.153 28.017", "Ge -5.859 5.638 27.238", "Si -7.817 4.505 28.041", "Si -7.816 4.548 30.409", "Ge -5.849 3.424 31.203", "Ge -5.847 1.101 30.457", "Si -7.800 6.758 31.264", "Si -7.788 0.004 33.639", "Ge -5.835 5.655 34.498", "Ge -5.850 3.370 33.639", "Si 0.010 2.257 34.374", "Si -3.887 2.290 36.835", "Ge -1.939 1.128 37.555", "Ge -1.864 5.598 36.844", "Si -3.779 4.477 37.743", "Si -3.250 4.398 40.062", "Ge -1.366 1.008 39.908", "Si -0.017 2.304 36.712", "Ge -5.905 1.178 37.484", "Ge -5.824 5.570 36.982", "Si -7.809 4.441 37.780", "Si -0.032 4.397 40.213", "Ge -6.777 1.083 39.715", "Ni -7.041 1.016 43.625", "Ni -2.861 2.677 43.672", "Ni -1.629 2.956 41.282", "Ni -5.666 0.993 41.605", "Si -1.393 1.013 42.777", "Ge -4.016 2.609 41.501", "Si -7.208 2.757 42.037", "Ge -4.613 1.006 43.746", "Ni -5.162 2.776 45.259", "Ni -1.363 1.008 45.104", "Si -4.884 1.009 46.758", "Ge -7.519 2.696 45.303", "Si -2.892 2.709 45.951", "Ni -6.908 4.399 43.721", "Ni -2.855 6.140 43.669", "Ni -1.629 5.855 41.274", "Ni -5.728 4.419 41.356", "Si -1.311 4.407 43.018", "Ge -4.003 6.200 41.497", "Si -7.222 6.054 42.050", "Ge -4.546 4.410 43.537", "Ni -5.162 6.037 45.263", "Ni -1.386 4.408 45.219", "Si -4.858 4.407 46.818", "Ge -7.516 6.117 45.295", "Si -2.891 6.105 45.949", "Ni -2.613 1.008 47.487", "Ni -6.414 2.699 47.554", "Ge -0.268 1.008 47.418", "Ni -6.165 1.009 51.337", "Ni -2.096 2.706 51.377", "Ni -0.865 2.705 49.052", "Ni -4.913 1.009 49.025", "Si -0.564 1.009 50.609", "Ge -3.216 2.701 49.153", "Si -6.453 2.704 49.809", "Ge -3.811 1.009 51.281", "Ni -1.909 1.009 55.179", "Ni -5.703 2.708 55.219", "Ni -4.457 2.708 52.899", "Ni -0.663 1.009 52.860", "Si -4.171 1.009 54.442", "Ge -6.812 2.708 52.979", "Si -2.195 2.708 53.636", "Ge -7.401 1.009 55.099", "Ni -2.597 4.407 47.527", "Ni -6.414 6.115 47.555", "Ge -0.247 4.408 47.432", "Ni -6.166 4.407 51.332", "Ni -2.096 6.108 51.377", "Ni -0.865 6.108 49.052", "Ni -4.912 4.407 49.046", "Si -0.570 4.407 50.609", "Ge -3.217 6.112 49.153", "Si -6.453 6.110 49.809", "Ge -3.807 4.407 51.290", "Ni -1.909 4.407 55.179", "Ni -5.703 6.106 55.219", "Ni -4.457 6.106 52.899", "Ni -0.663 4.407 52.860", "Si -4.171 4.407 54.442", "Ge -6.812 6.106 52.979", "Si -2.195 6.106 53.636", "Ge -7.401 4.407 55.099"], "doped": ["Si -3.906 2.321 7.814", "Ge -1.944 1.154 8.521", "Ge -1.944 5.625 7.789", "Si -3.906 4.532 8.614", "Si -3.907 4.571 10.972", "Ge -1.945 3.423 11.747", "Ge -1.945 1.107 10.964", "Si -3.907 6.790 11.792", "Si -3.908 0.035 14.160", "Ge -1.946 5.693 14.953", "Ge -1.946 3.376 14.187", "Si -3.908 2.252 14.996", "Si -7.829 2.321 7.814", "Ge -5.868 1.154 8.521", "Ge -5.868 5.625 7.789", "Si -7.829 4.532 8.614", "Si -7.830 4.571 10.972", "Ge -5.869 3.423 11.747", "Ge -5.869 1.107 10.964", "Si -7.830 6.790 11.792", "Si -7.832 0.035 14.160", "Ge -5.869 5.694 14.953", "Ge -5.870 3.376 14.187", "Si -7.831 2.252 14.996", "H -3.906 2.386 6.321", "H -1.944 5.560 6.252", "H -7.829 2.386 6.321", "H -5.867 5.560 6.252", "Si -3.909 2.295 17.366", "Ge -1.947 1.162 18.164", "Ge -1.947 5.642 17.394", "Si -3.909 4.514 18.200", "Si -3.910 4.557 20.571", "Ge -1.947 3.426 21.371", "Ge -1.948 1.111 20.603", "Si -3.909 6.777 21.406", "Si -3.910 0.024 23.777", "Ge -1.948 5.689 24.578", "Ge -1.947 3.374 23.811", "Si -3.908 2.243 24.612", "Si -3.908 2.286 26.983", "Ge -1.951 1.152 27.794", "Ge -1.949 5.637 27.018", "Si -3.914 4.508 27.813", "Si -3.918 4.550 30.181", "Ge -1.959 3.421 30.978", "Ge -1.951 1.097 30.238", "Si -3.917 6.757 31.042", "Si -3.915 -0.008 33.422", "Ge -1.911 5.687 34.173", "Ge -1.970 3.371 33.411", "Si -3.920 2.212 34.224", "Si -7.832 2.295 17.366", "Ge -5.870 1.162 18.164", "Ge -5.870 5.643 17.394", "Si -7.832 4.515 18.199", "Si -7.833 4.558 20.571", "Ge -5.871 3.426 21.373", "Ge -5.871 1.111 20.604", "Si -7.833 6.778 21.406", "Si -7.835 0.025 23.777", "Ge -5.873 5.691 24.578", "Ge -5.872 3.374 23.814", "Si -7.834 2.243 24.617", "Si -7.835 2.286 26.991", "Ge -5.868 1.159 27.786", "Ge -5.875 5.640 27.016", "Si -7.834 4.507 27.821", "Si -7.836 4.551 30.193", "Ge -5.873 3.425 30.999", "Ge -5.864 1.108 30.226", "Si -7.821 6.773 31.023", "Si -7.814 0.031 33.391", "Ge -5.889 5.674 34.265", "Ge -5.878 3.371 33.444", "Si -0.011 2.262 34.210", "Si -3.909 2.255 36.592", "Ge -1.962 1.131 37.426", "Ge -1.881 5.625 36.605", "Si -3.863 4.492 37.304", "In -3.111 4.379 39.713", "Ge -1.334 1.009 39.809", "Si -0.043 2.310 36.572", "Ge -5.922 1.190 37.346", "Ge -5.922 5.600 36.745", "Si -7.866 4.452 37.647", "Si -0.073 4.409 40.176", "Ge -6.719 1.077 39.634", "Ni -6.996 1.023 43.666", "Ni -2.849 2.686 43.674", "Ni -1.578 2.859 41.321", "Ni -5.684 0.988 41.582", "Si -1.351 1.013 42.802", "Ge -4.015 2.614 41.503", "Si -7.201 2.739 42.034", "Ge -4.580 1.006 43.690", "Ni -5.155 2.751 45.250", "Ni -1.358 1.007 45.115", "Si -4.876 1.008 46.762", "Ge -7.514 2.701 45.308", "Si -2.887 2.709 45.948", "Ni -6.918 4.396 43.723", "Ni -2.844 6.129 43.670", "Ni -1.587 5.950 41.313", "Ni -5.778 4.434 41.380", "Si -1.317 4.405 42.986", "Ge -3.994 6.196 41.494", "Si -7.228 6.078 42.066", "Ge -4.552 4.409 43.519", "Ni -5.152 6.060 45.255", "Ni -1.377 4.408 45.204", "Si -4.854 4.406 46.797", "Ge -7.508 6.113 45.294", "Si -2.886 6.104 45.946", "Ni -2.604 1.008 47.488", "Ni -6.409 2.702 47.554", "Ge -0.261 1.007 47.421", "Ni -6.161 1.009 51.337", "Ni -2.094 2.707 51.378", "Ni -0.861 2.707 49.054", "Ni -4.909 1.009 49.025", "Si -0.560 1.009 50.609", "Ge -3.212 2.703 49.152", "Si -6.449 2.705 49.810", "Ge -3.808 1.009 51.284", "Ni -1.909 1.009 55.179", "Ni -5.703 2.708 55.219", "Ni -4.457 2.708 52.899", "Ni -0.663 1.009 52.860", "Si -4.171 1.009 54.442", "Ge -6.812 2.708 52.979", "Si -2.195 2.708 53.637", "Ge -7.401 1.009 55.100", "Ni -2.592 4.407 47.522", "Ni -6.410 6.111 47.554", "Ge -0.245 4.408 47.431", "Ni -6.160 4.407 51.332", "Ni -2.095 6.107 51.378", "Ni -0.862 6.107 49.055", "Ni -4.908 4.406 49.036", "Si -0.564 4.407 50.610", "Ge -3.213 6.110 49.153", "Si -6.449 6.108 49.810", "Ge -3.805 4.406 51.289", "Ni -1.909 4.407 55.179", "Ni -5.703 6.106 55.219", "Ni -4.457 6.106 52.899", "Ni -0.663 4.407 52.860", "Si -4.171 4.407 54.442", "Ge -6.812 6.106 52.979", "Si -2.195 6.106 53.637", "Ge -7.401 4.407 55.100"]}, "notes_on_the_results": {"warnings": ["On some of the other sites r²SCAN's Fermi level reaches a band edge, which limits their shifts."]}, "run_times": ["r²SCAN relaxation in our DFT code, 39 runs (152 to 153 atoms): 273 to 1,092 s each on 16 vCPUs (AMD EPYC).", "search of the dopant's sites with the learned potential PET-MAD (152 atoms): 660 s on 16 vCPUs (Intel Xeon).", "r²SCAN single point in our DFT code, 31 runs (2 to 152 atoms): 5 to 736 s each on 16 vCPUs (AMD EPYC).", "HSE06 single point in our DFT code, 6 runs (152 atoms): 551 to 819 s each on 60 vCPUs (Intel Xeon).", "HSE06 single point in our DFT code, 6 runs (152 atoms): 173 to 220 s each on 32 vCPUs (AMD EPYC).", "HSE06 single point in our DFT code, 2 runs (2 atoms): 6 to 7 s each on 16 vCPUs (AMD EPYC).", "r²SCAN relaxation in our DFT code, 4 runs (304 atoms): 370 to 551 s each on 32 vCPUs (AMD EPYC).", "r²SCAN single point in our DFT code, 4 runs (304 atoms): 423 to 580 s each on 32 vCPUs (AMD EPYC).", "r²SCAN band edges of a bulk crystal in our DFT code, 2 runs (4 atoms): 8 to 9 s each on 16 vCPUs (AMD EPYC).", "HSE06 band edges of a bulk crystal in our DFT code (4 atoms): 20 s on 16 vCPUs (AMD EPYC)."]}